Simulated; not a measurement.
{"material": "Mg(0001) on TiO₂-ended SrTiO₃(001) (cubic perovskite structure)", "family": "metal films on ceramics with which they would react", "design": {"metal": "Mg(0001)", "substrate": "SrTiO3(001):TiO2"}, "interface": "Mg(0001) on TiO₂-ended SrTiO₃(001) (cubic perovskite structure)", "metal_structure": "hcp", "model": "A clean film on a clean face, at 0 K. It is strained to a common cell with at least six of its atoms to a layer, and never to a smaller one or a multiple of that, even where the two lattices match, so it usually meets the face at many different sites. The work of adhesion is the work to part them, or twice the metal's surface energy if that is less. The contact angle follows from it by the Young–Dupré equation.", "method": "r²SCAN+rVV10 with PAW at 450 eV, in the DFT code. The learned potential PET-MAD searched for the face's reconstruction and the film's placing, and DFT relaxed the lowest that it found, with the ceramic's lower half held and the film's outer layers rigid. There is no dipole correction. Each material's crystal and surface energy, and an insulator's band edges, were calculated once beforehand, and aren't among this design's timed runs.", "check_against_measurements": {"summary": "This method failed its check. On 45 pairs that would react, changes in the work of adhesion were 1.3 J/m² from those of liquid drops, mostly read at second hand, where 0.45 was allowed and predicting none gives 0.94. Under half of the large changes had the right sign. The drops' works were divided by 0.78, for temperature. A real drop lies on the products of its reaction, while this film lies on the unreacted crystal. The angle was not scored, and the height and any barrier are unchecked.", "properties": {}}, "warnings": ["A barrier below about 1 eV may be no barrier at all, since r²SCAN's Fermi level stops near its own conduction edge, which lies up to 0.8 eV below HSE06's.", "There is no Hubbard U, and no spin unless the metal is a magnet, so electrons that pass to the oxide's cations are poorly described."], "caution": "Some of these results are doubtful; see the notes after them.", "work_of_adhesion_J_per_m2": 1.13, "work_to_part_J_per_m2": 1.13, "work_to_part_before_sides_relax_J_per_m2": 1.91, "work_to_part_by_PET_MAD_J_per_m2": 1.0, "given_back_as_sides_relax_J_per_m2": {"film": 0.13, "ceramic": 0.65}, "contact_angle_degrees": 45, "metal_surface_energy_J_per_m2": 0.66, "ceramic_surface_energy_mean_of_both_faces_J_per_m2": 1.43, "first_layer_above_highest_ceramic_atom_angstrom": 1.61, "first_layer_to_nearest_ceramic_atom": {"Mg–Sr": {"least_angstrom": 4.13, "mean_angstrom": 4.44, "film_atoms": 9, "film_atoms_near_the_least": 5, "near_means_within_angstrom": 0.35}, "Mg–O": {"least_angstrom": 2.09, "mean_angstrom": 2.12, "film_atoms": 9, "film_atoms_near_the_least": 9, "near_means_within_angstrom": 0.35}, "Mg–Ti": {"least_angstrom": 2.69, "mean_angstrom": 2.86, "film_atoms": 9, "film_atoms_near_the_least": 9, "near_means_within_angstrom": 0.35}}, "in_the_top_angstrom_of_a_cell_of_the_bare_face": "2 O and 1 Ti", "area_angstrom2": 75.9, "film_principal_strains": [-0.0006, -0.0383], "angle_as_laid_between_film_shortest_in_plane_bond_and_face_shortest_repeat_degrees": 15.9, "k_mesh": [5, 2, 1], "electron_barrier_with_HSE06_edges_eV": -0.08, "ceramic_HSE06_gap_on_its_mesh_eV": 3.36, "barrier_range_over_the_middle_atoms_eV": 0.69, "barrier_definition": "The bulk's HSE06 conduction edge, lined up on the electrostatic potential at the slab's middle atoms, less the slab's r²SCAN+rVV10 Fermi level. The range is the span of those atoms' line-ups. That span is between single sites of a thin, relaxed slab, and isn't the mean's error. In 173 test designs the innermost atoms alone moved the mean by at most about 0.25 eV.", "bulk_HSE06_and_r2SCAN_edges_seconds_on_16_CPUs": 19, "structure_relaxed_by_PET_MAD": {"cell_angstrom": [[3.897, 3.897, 0.0], [-11.691, 7.794, 0.0], [0.0, 0.0, 30.755]], "elements": ["Sr", "Sr", "Sr", "Sr", "Sr", "O", "O", "O", "O", "O", "Ti", "Ti", "Ti", "Ti", "Ti", "O", "O", "O", "O", "O", "O", "O", "O", "O", "O", "Sr", "Sr", "Sr", "Sr", "Sr", "O", "O", "O", "O", "O", "Ti", "Ti", "Ti", "Ti", "Ti", "O", "O", "O", "O", "O", "O", "O", "O", "O", "O", "Sr", "Sr", "Sr", "Sr", "Sr", "O", "O", "O", "O", "O", "Ti", "Ti", "Ti", "Ti", "Ti", "O", "O", "O", "O", "O", "O", "O", "O", "O", "O", "Mg", "Mg", "Mg", "Mg", "Mg", "Mg", "Mg", "Mg", "Mg", "Mg", "Mg", "Mg", "Mg", "Mg", "Mg", "Mg", "Mg", "Mg", "Mg", "Mg", "Mg", "Mg", "Mg", "Mg", "Mg", "Mg", "Mg", "Mg", "Mg", "Mg", "Mg", "Mg", "Mg", "Mg", "Mg", "Mg"], "positions_angstrom": [[-7.793, 7.795, 5.688], [-3.896, 3.898, 5.688], [-3.896, 7.795, 5.688], [-11.69, 7.795, 5.688], [0.001, 3.898, 5.688], [-5.846, 9.743, 5.5], [-1.949, 5.846, 5.5], [-5.846, 5.846, 5.5], [1.948, 1.948, 5.5], [-1.949, 1.948, 5.5], [-5.844, 9.743, 7.4], [-1.947, 5.846, 7.4], [-5.844, 5.846, 7.4], [-9.741, 9.743, 7.4], [-1.947, 1.949, 7.4], [-7.794, 9.743, 7.446], [-3.897, 5.846, 7.446], [-7.794, 5.846, 7.446], [0.0, 1.949, 7.446], [0.0, 5.846, 7.446], [-5.844, 7.794, 7.447], [-1.947, 3.897, 7.447], [-5.844, 3.897, 7.447], [-9.741, 7.794, 7.447], [1.95, 3.897, 7.447], [-7.794, 7.794, 9.417], [-3.897, 3.897, 9.417], [-3.897, 7.794, 9.417], [0.0, 0.0, 9.417], [0.0, 3.897, 9.417], [-5.846, 9.743, 9.417], [-1.949, 5.846, 9.417], [-5.846, 5.846, 9.417], [1.948, 1.948, 9.417], [-1.949, 1.948, 9.417], [-5.855, 9.756, 11.332], [-1.97, 5.828, 11.288], [-5.853, 5.852, 11.32], [1.958, 1.943, 11.332], [-1.946, 1.945, 11.319], [-7.784, 9.773, 11.38], [-3.89, 5.837, 11.363], [-7.776, 5.826, 11.428], [-0.002, 1.94, 11.418], [-0.02, 5.848, 11.44], [-5.848, 7.79, 11.414], [-1.948, 3.902, 11.364], [-5.843, 3.873, 11.441], [-9.709, 7.802, 11.383], [1.931, 3.914, 11.428], [-7.816, 7.814, 13.308], [-3.945, 3.856, 13.233], [-3.935, 7.814, 13.265], [-7.783, 11.676, 13.312], [0.016, 3.865, 13.265], [-5.846, 9.79, 13.358], [-2.072, 5.72, 13.465], [-5.715, 5.826, 13.363], [2.008, 1.948, 13.358], [-1.964, 2.076, 13.367], [-5.882, 9.71, 15.269], [-1.946, 5.858, 15.286], [-5.925, 5.833, 15.227], [-9.791, 9.72, 15.267], [-1.977, 1.888, 15.23], [-7.738, 9.518, 15.459], [-3.819, 5.865, 15.983], [-7.758, 6.058, 15.35], [-0.007, 2.211, 15.342], [0.006, 5.831, 15.399], [-5.579, 7.777, 15.349], [-1.929, 3.945, 15.972], [-5.849, 3.907, 15.393], [-9.965, 7.847, 15.454], [2.156, 3.937, 15.356], [0.116, 5.842, 17.563], [3.398, 6.847, 17.234], [-1.941, 7.934, 17.555], [0.903, 8.678, 17.545], [-3.94, 10.154, 17.492], [-0.931, 11.183, 17.23], [-6.329, 11.941, 17.538], [-7.548, 9.258, 17.542], [-9.328, 11.661, 17.487], [-0.199, 7.589, 20.118], [2.847, 8.445, 20.076], [-2.298, 9.772, 20.042], [-3.236, 6.736, 20.068], [-4.529, 11.868, 20.12], [-5.41, 8.899, 19.977], [-6.679, 14.068, 19.975], [-7.609, 11.053, 20.122], [1.984, 5.492, 20.04], [0.192, 5.817, 22.692], [3.224, 6.683, 22.692], [-1.972, 7.982, 22.692], [1.058, 8.848, 22.692], [-4.138, 10.147, 22.692], [-1.106, 11.013, 22.692], [-6.303, 12.312, 22.692], [-7.169, 9.281, 22.692], [-9.334, 11.446, 22.692], [-0.24, 7.549, 25.254], [2.791, 8.415, 25.254], [-2.406, 9.714, 25.254], [-3.272, 6.682, 25.254], [-4.57, 11.879, 25.254], [-5.436, 8.848, 25.254], [-6.736, 14.044, 25.254], [-7.602, 11.013, 25.254], [1.925, 5.384, 25.254]]}, "structure_relaxed_by_DFT": {"cell_angstrom": [[3.897, 3.897, 0.0], [-11.691, 7.794, 0.0], [0.0, 0.0, 30.755]], "elements": ["Sr", "Sr", "Sr", "Sr", "Sr", "O", "O", "O", "O", "O", "Ti", "Ti", "Ti", "Ti", "Ti", "O", "O", "O", "O", "O", "O", "O", "O", "O", "O", "Sr", "Sr", "Sr", "Sr", "Sr", "O", "O", "O", "O", "O", "Ti", "Ti", "Ti", "Ti", "Ti", "O", "O", "O", "O", "O", "O", "O", "O", "O", "O", "Sr", "Sr", "Sr", "Sr", "Sr", "O", "O", "O", "O", "O", "Ti", "Ti", "Ti", "Ti", "Ti", "O", "O", "O", "O", "O", "O", "O", "O", "O", "O", "Mg", "Mg", "Mg", "Mg", "Mg", "Mg", "Mg", "Mg", "Mg", "Mg", "Mg", "Mg", "Mg", "Mg", "Mg", "Mg", "Mg", "Mg", "Mg", "Mg", "Mg", "Mg", "Mg", "Mg", "Mg", "Mg", "Mg", "Mg", "Mg", "Mg", "Mg", "Mg", "Mg", "Mg", "Mg", "Mg"], "positions_angstrom": [[-7.793, 7.795, 5.688], [-3.896, 3.898, 5.688], [-3.896, 7.795, 5.688], [-11.69, 7.795, 5.688], [0.001, 3.898, 5.688], [-5.846, 9.743, 5.5], [-1.949, 5.846, 5.5], [-5.846, 5.846, 5.5], [1.948, 1.948, 5.5], [-1.949, 1.948, 5.5], [-5.844, 9.743, 7.4], [-1.947, 5.846, 7.4], [-5.844, 5.846, 7.4], [-9.741, 9.743, 7.4], [-1.947, 1.949, 7.4], [-7.794, 9.743, 7.446], [-3.897, 5.846, 7.446], [-7.794, 5.846, 7.446], [0.0, 1.949, 7.446], [0.0, 5.846, 7.446], [-5.844, 7.794, 7.447], [-1.947, 3.897, 7.447], [-5.844, 3.897, 7.447], [-9.741, 7.794, 7.447], [1.95, 3.897, 7.447], [-7.794, 7.794, 9.417], [-3.897, 3.897, 9.417], [-3.897, 7.794, 9.417], [0.0, 0.0, 9.417], [0.0, 3.897, 9.417], [-5.846, 9.743, 9.417], [-1.949, 5.846, 9.417], [-5.846, 5.846, 9.417], [1.948, 1.948, 9.417], [-1.949, 1.948, 9.417], [-5.857, 9.749, 11.313], [-1.966, 5.828, 11.291], [-5.852, 5.848, 11.306], [1.955, 1.937, 11.313], [-1.947, 1.942, 11.305], [-7.787, 9.771, 11.385], [-3.898, 5.839, 11.369], [-7.783, 5.829, 11.436], [0.001, 1.937, 11.411], [-0.018, 5.844, 11.431], [-5.857, 7.795, 11.411], [-1.955, 3.896, 11.369], [-5.848, 3.88, 11.43], [-9.715, 7.801, 11.384], [1.931, 3.908, 11.435], [-7.802, 7.796, 13.294], [-3.943, 3.851, 13.214], [-3.922, 7.8, 13.244], [-7.793, 11.683, 13.295], [0.006, 3.871, 13.246], [-5.858, 9.796, 13.367], [-2.05, 5.746, 13.432], [-5.729, 5.84, 13.364], [2.002, 1.934, 13.366], [-1.954, 2.063, 13.364], [-5.866, 9.701, 15.218], [-1.982, 5.812, 15.267], [-5.87, 5.797, 15.2], [-9.783, 9.722, 15.218], [-1.999, 1.924, 15.198], [-7.752, 9.516, 15.448], [-3.9, 5.792, 15.833], [-7.76, 6.045, 15.348], [-0.005, 2.201, 15.342], [-0.01, 5.776, 15.368], [-5.59, 7.789, 15.341], [-2.007, 3.893, 15.821], [-5.911, 3.888, 15.366], [-9.968, 7.834, 15.45], [2.148, 3.929, 15.345], [0.077, 5.814, 17.533], [3.392, 6.825, 17.238], [-1.973, 7.872, 17.53], [0.866, 8.651, 17.502], [-3.933, 10.162, 17.44], [-0.96, 11.181, 17.236], [-6.321, 11.956, 17.526], [-7.529, 9.265, 17.526], [-9.321, 11.65, 17.436], [-0.216, 7.57, 20.089], [2.839, 8.43, 20.042], [-2.315, 9.756, 19.996], [-3.253, 6.726, 20.042], [-4.521, 11.864, 20.084], [-5.409, 8.91, 19.93], [-6.674, 14.066, 19.931], [-7.612, 11.06, 20.086], [1.972, 5.474, 19.995], [0.186, 5.816, 22.658], [3.217, 6.682, 22.658], [-1.979, 7.981, 22.658], [1.052, 8.847, 22.658], [-4.144, 10.146, 22.658], [-1.113, 11.012, 22.658], [-6.309, 12.311, 22.658], [-7.175, 9.28, 22.658], [-9.34, 11.445, 22.658], [-0.247, 7.548, 25.22], [2.784, 8.414, 25.22], [-2.412, 9.713, 25.22], [-3.278, 6.682, 25.22], [-4.577, 11.878, 25.22], [-5.443, 8.847, 25.22], [-6.742, 14.043, 25.22], [-7.608, 11.012, 25.22], [1.918, 5.383, 25.22]]}, "notes_on_the_results": {"known_limit": "The size of a negative barrier is unsure. Such a value says only that this method finds no barrier, with r²SCAN+rVV10's Fermi level above even HSE06's bulk conduction edge. Electrons can then enter the ceramic and bend its bands over 1 to 3 nm, so the value depends on the depth at which it's read, which here is the middle of a thin slab. On TiO₂ and titanates, and less so on NaTaO₃ and WO₃, a negative value may come more from the line-up than from bending, as it depends on which atoms place the edge. Which atoms place the edge correctly wasn't established.", "warnings": ["The ceramic's top, from which the height is taken, is at its highest O, and 0.59 Å above the bare face's. Of the atoms in its outer 1 Å, 10 of 10 O have risen by 0.10 to 0.59 Å and 1 of 5 Ti has risen by 0.11 Å. The rest have kept their heights within 0.1 Å.", "By PET-MAD's energies of known phases, these two would react, by 0.10 eV an atom. This is their contact before any new phase has grown."]}, "run_times": ["search of a film's placings with PET-MAD (111 atoms): 125 s on 16 vCPUs (Intel Xeon).", "r²SCAN+rVV10 relaxation of a slab, 5 runs (36 to 111 atoms): 30 to 1,902 s each on 16 vCPUs (AMD EPYC, Intel Xeon).", "r²SCAN+rVV10 levels of a slab (111 atoms): 56 s on 16 vCPUs (AMD EPYC)."]}